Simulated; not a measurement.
{"formula": "Sc4CSe2S", "space_group": "P2/m", "property": "relaxed structure and formation energy", "method": {"name": "r²SCAN", "program": "dft", "known_error": "On compounds other than oxides and halides in our tests, it missed measured formation enthalpies by 0.06 eV per atom and volumes by 1.6% on average. Its competing phases and elements may have used any of our builds. Put on one zero, their energies agreed within 0.13 meV per atom in nine of ten, but about one magnetic run in fifty ended in another state."}, "notes": ["A learned potential took the relaxation's first steps, and DFT finished it. No distortion of lower symmetry was looked for, except any that an order of spins or orbitals brings, so the crystal may be unstable against one.", "The hull is built from a list of measured and predicted phases of these elements, in the same method. Most of those were relaxed by a learned potential and then loosely by DFT, which in a few left the potential's cell as it was.", "In our tests the cohesive energies of 22 transition metals missed by 0.4 eV per atom on average, and a compound carries its elements' errors in proportion.", "The states at the Fermi level are averaged over about 0.1 eV.", "A label such as Sc1 counts that element's sites, in the structure's order.", "The formation energy is relative to hcp Sc (ferromagnetic in r²SCAN, unlike the real metal; the moments lower that metal by about 40 meV per Sc atom), graphite, trigonal Se and orthorhombic S₈.", "Our list of phases has no other structure of this formula, so none was compared."], "structure": {"cell": {"a": 6.362, "b": 3.62, "c": 6.499, "beta": 108.69}, "sites": [["Sc", "2m", 0.2316, 0, 0.7888], ["Sc", "2n", 0.2109, 0.5, 0.2045], ["C", "1a", 0, 0, 0], ["Se", "1f", 0, 0.5, 0.5], ["Se", "1g", 0.5, 0, 0.5], ["S", "1e", 0.5, 0.5, 0]], "relaxed_in": "r²SCAN", "before_relaxation": {"source": "a calculated one from the Alexandria database", "space_group": "P2/m", "cell": {"a": 6.377, "b": 3.625, "c": 6.53, "beta": 108.66}, "sites": [["Sc", "2m", 0.2315, 0, 0.7893], ["Sc", "2n", 0.211, 0.5, 0.2039], ["C", "1a", 0, 0, 0], ["Se", "1f", 0, 0.5, 0.5], ["Se", "1g", 0.5, 0, 0.5], ["S", "1e", 0.5, 0.5, 0]]}}, "values": {"formation_energy_eV_per_atom": -1.711, "energy_above_hull_meV_per_atom": 8, "cohesive_energy_eV_per_atom": 5.68, "band_gap_eV": 0.0, "states_at_fermi_level_per_eV_per_atom": 0.34, "unenhanced_sommerfeld_coefficient_mJ_per_K2_per_mol_of_atoms": 0.8, "density_g_per_cm3": 4.47, "volume_Å3_per_atom": 17.72, "magnetic_order": "none", "dimensions_of_bonding": 3, "is_polar": false, "nearest_neighbours_Å": {"Sc–C": 2.31, "Sc–S": 2.56, "Sc–Se": 2.67}, "neighbours": {"Sc1": "1 C at 2.31 Å, 2 S at 2.56 Å, 3 Se (2 at 2.68 and 1 at 2.91 Å) and 7 Sc at 3.29 to 3.63 Å [ScCS₂Se₃ octahedron, angles 82 to 97°]", "Sc2": "2 C at 2.39 Å, 1 S at 2.59 Å, 3 Se (1 at 2.67 and 2 at 2.84 Å) and 7 Sc at 3.11 to 3.62 Å [ScC₂SSe₃ octahedron, angles 79 to 99°]", "C": "6 Sc (2 at 2.31 and 4 at 2.39 Å)", "Se1": "6 Sc (2 at 2.67 and 4 at 2.68 Å)", "Se2": "6 Sc (4 at 2.84 and 2 at 2.91 Å)", "S": "6 Sc (4 at 2.56 and 2 at 2.59 Å)"}, "lowest_mixture_of_other_formulas": [{"formula": "Sc6C2Se3S", "space_group": "C2/m", "share_of_atoms": 0.5, "formation_energy_eV_per_atom": -1.618, "structure_is_from": "Alexandria"}, {"formula": "Sc6CSe3S2", "space_group": "C2/m", "share_of_atoms": 0.5, "formation_energy_eV_per_atom": -1.82, "structure_is_from": "Alexandria"}], "energy_above_that_mixture_meV_per_atom": 8}, "notes_on_the_results": {"notes": ["Through its 1 C, 3 Se and 2 S, Sc1 shares edges with 12 Sc, and corners with 6 Sc (Sc–C/S/Se–Sc 180°). Through its 2 C, 3 Se and 1 S, Sc2 shares edges with 12 Sc, and corners with 6 Sc (Sc–C/S/Se–Sc 180°).", "No lower state came from starting with parallel spins."]}, "run_times": {"relaxation_and_ground_state": ["The learned potential PET-MAD, first guess at the structure, which DFT may not use (8 atoms): 12 s on 4 vCPUs (AMD EPYC).", "r²SCAN single point, 4 runs (8 atoms): from 10 s (60 k-points, spin-polarised) to 19 s (240 k-points, spin-polarised, light settings) on 4 vCPUs (AMD EPYC), summing to 57 s.", "r²SCAN single point (8 atoms, 616 k-points): 9 s on 16 vCPUs (AMD EPYC).", "r²SCAN relaxation (8 atoms, 250 k-points, 6 steps): 9 s on 16 vCPUs (AMD EPYC).", "r²SCAN single point with band energies (8 atoms, 324 k-points, bands at 446 k-points): 13 s on 16 vCPUs (AMD EPYC).", "Together these used 13 vCPU-minutes."]}}